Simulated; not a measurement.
{"formula": "In(SeO4)F", "space_group": "C2/m", "property": "dielectric response", "method": {"name": "r²SCAN perturbation theory, at 0 K", "program": "dft", "known_error": "In our tests against measurements, in r²SCAN, electronic permittivities of main-group and closed-shell compounds were typically 4% too high (65 crystals)."}, "notes": ["The indices and the reflectance, at normal incidence, hold well below the gap and above the vibrations, and the polarisability is by Clausius and Mossotti's relation. A single permittivity is a mean over directions, and the single index and the reflectance follow from the mean electronic permittivity. The principal indices are listed lowest first, and the birefringence is their spread.", "Tensors have x along a and y in the plane of a and b, and a Born tensor is that of the atom at its site's listed position, with a row for each direction of the field. An element's sites are numbered in the structure's order.", "The listed frequencies are harmonic, at Γ and transverse, with each degenerate set given once, and a negative one is imaginary. Stability away from Γ wasn't calculated.", "The remaining notes are on the crystal's structure and ground state.", "The gap in r²SCAN is typically 20 to 30% too narrow, by our tests."], "values": {"static_permittivity": null, "electronic_permittivity": 2.78, "ionic_permittivity": null, "refractive_index": 1.67, "principal_refractive_indices": [1.64, 1.653, 1.707], "birefringence": 0.066, "reflectance_below_the_gap": 0.063, "electronic_polarisability_Å3_per_formula_unit": 9.33, "static_permittivity_tensor": null, "electronic_permittivity_tensor": [[2.71, 0, 0.02], [0, 2.91, 0], [0.02, 0, 2.72]], "born_charges_e": [{"site": "In", "mean": 3.6, "tensor": [[3.18, 0, -0.39], [0, 3.95, 0], [0.02, 0, 3.68]]}, {"site": "Se", "mean": 3.57, "tensor": [[3.68, 0, 0.56], [0, 3.76, 0], [-0.19, 0, 3.28]]}, {"site": "O1", "mean": -1.55, "tensor": [[-2.89, 0, 0.17], [0, -0.9, 0], [0.27, 0, -0.87]]}, {"site": "O2", "mean": -1.42, "tensor": [[-0.99, 0, -0.05], [0, -1.0, 0], [-0.02, 0, -2.28]]}, {"site": "O3", "mean": -1.51, "tensor": [[-1.0, -0.53, -0.24], [-0.43, -2.5, -0.5], [-0.13, -0.41, -1.04]]}, {"site": "F", "mean": -1.17, "tensor": [[-0.98, 0, 0.19], [0, -0.8, 0], [0.18, 0, -1.74]]}], "infrared_active_frequencies_cm-1": [-58, 82, 146, 155, 181, 223, 282, 320, 322, 341, 365, 429, 439, 458, 867, 900, 904, 945], "permittivity_that_each_adds": null, "other_optical_frequencies_cm-1": [-88, 59, 61, 74, 134, 140, 146, 175, 254, 279, 321, 343, 368, 370, 436, 456, 476, 835, 897, 911, 937], "highest_polar_longitudinal_frequency_cm-1": 986}, "structure": {"cell": {"a": 8.414, "b": 6.833, "c": 8.265, "beta": 117.86}, "sites": [["In", "4i", 0.0435, 0, 0.2182], ["Se", "4i", 0.3393, 0, 0.6801], ["O", "4i", 0.1443, 0, 0.6779], ["O", "4i", 0.2962, 0, 0.463], ["O", "8j", 0.0366, 0.3115, 0.2135], ["F", "4i", 0.169, 0, 0.0505]], "relaxed_in": "r²SCAN", "starting_structure": "a calculated one from the Alexandria database"}, "ground_state": {"method": "r²SCAN", "program": "dft", "energy_above_hull_meV_per_atom": 32, "magnetic_order": "none"}, "notes_on_the_results": {"notes": ["The static permittivity is too unsure to count as a result. A vibration at Γ is imaginary, at 88i cm⁻¹, so in r²SCAN the crystal would distort, unless zero-point motion or heat holds it. The ions' response holds only at a minimum. Moving the atoms along the vibration at 88i cm⁻¹ would lower the space group to P-1. From the electrons and the real vibrations alone, the static permittivity would be 7.56 along b, and from 5.63 to 6.12 in the plane of a and c, with a mean of 6.44.", "The lowest optical vibration's kinetic energy is 92% O, and the highest one's 93% O.", "By site, the lowest vibration's kinetic energy is 41% O3 and 41% O1.", "The structure's symmetry forbids piezoelectricity."]}, "run_times": {"this_property": ["r²SCAN DFPT Γ-point phonons, permittivity and Born charges with their ground state (14 atoms, 50 k-points, further k-points of its own for the field's response): 40 s on 16 vCPUs (Intel Xeon)."]}}